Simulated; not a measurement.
{"film": "amorphous In–Ga oxide (In:Ga = 3:1)", "defect": "one or two trapped holes", "series": "Trapped holes in amorphous In–Ga oxide (In:Ga = 3:1), from site to site", "method": "Plane-wave PAW DFT in our DFT code, at the one k-point (¼, ¼, ¼) and at the film's own fixed lattice. r²SCAN found the structures, with the middle of a smooth cutoff at 330 eV in the searches and then at 540 eV. HSE06, DD-PBE0 and HISS are single points at those structures, at 510 eV. DD-PBE0 has 1/ε∞ = 0.255 of exact exchange, by the film's calculated ε∞, and HISS is a double range-separated hybrid. An even number of electrons was relaxed without spin, and then tested for a lower magnetic state in r²SCAN, but not in the hybrids. \"HSE06, relaxed\" is no single point, but has each structure converged again in HSE06. At each charge DFT relaxed starting structures about the site. Where a first round of those gave a form of the wanted sort, with an even number of electrons, a learned potential proposed more. The lowest form of that sort was taken, which needn't be the lowest in the cell. Where hops were searched, it then settled, step by step, into any lower minimum that it reaches with its charge kept, either over less than 0.2 eV or, if that minimum is no hop away, by a way no higher than its lowest hop. The film wasn't annealed about it. No atom comes or goes, and charge 0 is the perfect film. At +2 two O are bonded, as a peroxide. The first starts lay within about 3.5 Å of the chosen O, and were followed wherever they relaxed to. At +1 one hole is trapped, within 4.2 Å of the chosen O, and may lie on other atoms. A single hole counts as trapped if two atoms have at least 0.45 of its spin in r²SCAN, by Hirshfeld's moments. r²SCAN tends to spread a hole, and to distort the film too little about it. It may find none where a hybrid would, and the hybrids' single points may bind one too weakly. That, or a missed form, would make the correlation energy U too low. So a hole was also relaxed in HSE06 directly, with the metals pushed back from one O near the defect, and the spin set there. It began from r²SCAN's lowest minimum, or from the form with no hole, and r²SCAN's starts may include its result. In \"HSE06, relaxed\", levels and comparisons between sites take the lower of the two forms, unless that hole went over 4.2 Å away. Where it's over 0.1 eV the lower, those comparisons leave out the other methods' values that involve this charge, as a film's means always do. They leave out those values in every method where HSE06's hole didn't stay at the defect, and r²SCAN's lies over 0.2 eV above one that spread or went elsewhere. A formation energy has the Fermi level at the same method's conduction edge and has Kumagai and Oba's correction for a charge's images. A level (q/q′) is the Fermi level at which those charges' lowest forms tie. Unless they say otherwise, levels are counted from the same method's conduction edge in the perfect cell, with its atoms at rest, so a positive one is in the band. The valence edge is that cell's highest filled level, and a level under it means that the holes would rather be in the band. Two charges' forms may lie at different places, and what is calculated from both then includes the energy of that move. The edges are from a 2×2×2 mesh through Γ. Electrons that spread over more than a quarter of the atoms are the band's, and give no value. Atoms' charges and spins, lengths and harmonic wavenumbers are r²SCAN's, the last with all but the defect's own atoms held. A free energy adds the ideal gases, those atoms' modes and an O₂'s spin states, less the chosen O's three modes for each O of the film that those atoms include or replace, and no other change in the film's vibrations or edges. To see whether the glass itself had relaxed, each of r²SCAN's forms was undone and relaxed, which can miss a gain. A form one hop away wasn't, and may include one. It's the end of a hop that was recorded, and others may end lower. In, Ga and Zn count as bonded to O, F or N within 2.65, 2.35 and 2.5 Å, and to Cl within 0.35 more. Two anions are bonded within 2.1 Å, or 2.3 with Cl. A metal's count of O leaves out an added O₂. Its bond to O is broken or made if it passes that length by 0.15 Å on both sides. Coordinates are in Å from the middle of the defect's anions, or from the O that has most of a lone hole, as are a form's distances to the chosen site and to other forms. The film's change leaves out any atom that is added or taken out, with its bonds.", "film's_making": "The film is modelled by 8 cubic, periodic and stoichiometric cells of 180 atoms, with no surface and no hydrogen of their own. A learned potential cooled each from a melt, at 10 K/ps from 1,900 to 700 K, at no pressure. r²SCAN relaxed the cells to zero pressure, though a cube keeps a shear stress of about 1 GPa, and aged them: it put a vacancy (neutral, and +2) or a proton at each O, or a hydride beside each metal atom, relaxed, undid that and relaxed again, and kept any form that was over 0.04 eV lower with no O–O or metal–metal bond. A wider search can still find lower ones. A sputtered or ALD film isn't made so, and its structure may differ.", "known_errors": "At 30 sites of ten such defects in three compositions, r²SCAN's search was repeated with up to twice the starts and other random shakes. Of their 55 forms, 51 kept their energy within 0.05 eV. The other four differed by 0.3 to 0.5 eV (20 to 35% of r²SCAN's mean gap), two each way, so a search can miss a lower form. In cells four times as large, relaxed again in r²SCAN at the lower cutoff and with no new search, 55 formation energies moved by 0.13 eV, and 39 levels by 0.12 (root mean squares; both about 9% of that gap). Those of charged added O, of two holes and of two trapped electrons moved by up to 0.5. One lone hole spread further there. At the same structures, 16 r²SCAN levels differed in VASP by 0.04 eV, and 47 formation energies by 0.08 (root mean squares; 3 and 6% of that gap). From each method's conduction edge, 27 two-electron levels of added O, and of N, F or Cl in an O's place, lay on average 0.60 eV higher in r²SCAN than in the RPA with G₀W₀'s edge, and 0.42 higher in HSE06 (20 and 14% of G₀W₀'s gap). DD-PBE0's and HISS's differed from the RPA's by 2 and 4% of it (root mean squares).", "lab_check": "No energy or level of this defect in an amorphous film was compared with a measurement, so those and their trends with composition are unchecked. We found no sound measured energy of a peroxide of In, Ga or Zn. In crystals, the enthalpies of making Li₂O₂, SrO₂ and BaO₂ from their metals' oxides and O₂ were compared with measured ones, at 298 K and with r²SCAN's harmonic modes. HSE06's were too high by 0.29 eV for each added O (a root mean square; 49% of their size), which misses our bar of 0.2 eV, DD-PBE0's by 49%, HISS's by 41% and r²SCAN's by 27%. HSE06's changes between metals were off by 17% of the measured changes, within our bar of 50%. In crystalline β-Ga₂O₃ a spin resonance is put down to a hole that traps itself on one O, though that is disputed. r²SCAN's search found none there, which is a miss. HSE06's direct relaxation was added after that, and so doesn't count, but traps one, with its level 0.14 eV (3% of the gap) over the valence edge. HSE06's gap of amorphous InGaZnO₄ is 21% under measured ones, and DD-PBE0's and HISS's are 8 to 9% over.", "cell": {"atoms": "In54 Ga18 O108", "side_Å": 13.35, "film's_density_g/cm³": 6.51}, "site": "cell 3, site 157, an O that was chosen for having the largest share of its cell's highest filled level in r²SCAN", "that_O_in_the_perfect_film": {"its_metals_(and_how_many_O_each_has)": "In at 2.03 Å (6 O), In at 2.05 Å (5 O), In at 2.21 Å (7 O)", "Bader_charge_e": -1.28, "electron's_potential_energy_over_the_mean_at_O_eV": 0.95, "atoms_within_3.5_Å_of_it_xyz": "O 0.00 0.00 0.00; In -1.23 -1.55 0.46; In 0.96 1.61 0.83; In -0.94 0.69 -1.88; O 0.86 -0.22 -2.58; O 0.01 2.55 -0.97; O -2.52 -0.55 -1.01; O 2.62 1.18 -0.48; O -0.25 -2.93 -0.93; In 1.58 -2.07 -1.79; O -0.28 1.74 2.68; O 0.45 -2.69 1.69; O -1.87 -1.00 2.42; O -2.52 2.03 0.76; O 2.90 -1.91 0.06"}, "cell's_gap_eV": {"r²SCAN": 1.28, "HSE06": 2.26, "DD-PBE0": 3.0, "HISS": 3.2, "HSE06, relaxed": 2.31}, "calculated_static_permittivity_in_the_correction": 15.0, "charges": [{"charge": "+2", "starting_structures": "58", "it_is": "a peroxide ion", "bonds": ["O–O at 1.490 Å"], "its_anions": [{"atom": "O", "its_metals_(and_how_many_O_each_has)": "In at 2.18 Å (6 O), In at 2.23 Å (6 O)", "Bader_charge_e": -0.72}, {"atom": "O", "its_metals_(and_how_many_O_each_has)": "In at 2.18 Å (6 O), In at 2.19 Å (5 O)", "Bader_charge_e": -0.69}], "from_the_chosen_site_Å": 1.0, "film's_change": {"furthest_move": "O by 1.08 Å", "move_over_0.5_Å": "3 O and 1 In", "bonds_broken": "3 In–O and 1 Ga–O", "bonds_made": "4 In–O"}, "atoms_within_3.5_Å_xyz": "O 0.12 -0.01 -0.74; O -0.12 0.01 0.74; In -1.69 1.08 -1.31; In 1.13 -1.98 -1.00; In -1.76 -1.37 1.17; In 0.54 1.90 1.62; O 2.19 1.48 0.33; O -0.58 2.69 -0.14; O -0.74 -2.77 -0.10; O -2.95 -0.25 -0.20; O 2.43 -1.70 0.82; In 2.30 1.13 -1.75; Ga 3.03 0.05 1.09; O 2.73 -0.93 -1.85; O -0.09 -2.45 2.48", "its_own_atoms'_wavenumbers_cm⁻¹": [850, 532, 459, 322, 241, 203], "formation_energy_eV": {"r²SCAN": 2.11, "HSE06": 2.36, "DD-PBE0": 3.01, "HISS": 3.31, "HSE06, relaxed": 2.41}, "of_which_the_images'_correction_in_r²SCAN_eV": 0.35}, {"charge": "+1", "starting_structures": "12, of which 3 trapped their charge on other atoms", "atoms_with_at_least_0.1_of_the_hole's_spin": [{"atom": "O", "its_metals_(and_how_many_O_each_has)": "In at 2.10 Å (6 O), In at 2.12 Å (5 O), In at 2.33 Å (7 O)", "Bader_charge_e": -0.99, "spin": 0.5}, {"atom": "O", "its_metals_(and_how_many_O_each_has)": "In at 2.13 Å (7 O), In at 2.15 Å (6 O), In at 2.20 Å (6 O)", "Bader_charge_e": -1.06, "spin": 0.39, "from_the_first_Å": 2.34}], "from_the_chosen_site_Å": 0.09, "film's_change": {"furthest_move": "O by 0.94 Å", "move_over_0.5_Å": "2 O and 1 In", "bonds_broken": "2 In–O and 1 Ga–O", "bonds_made": "3 In–O"}, "atoms_within_3.5_Å_xyz": "O 0.00 0.00 0.00; In -1.31 -1.58 0.44; In 0.97 1.67 0.87; In -1.09 0.77 -1.92; O 0.80 -0.17 -2.20; O -0.07 2.55 -0.90; O -2.55 -0.53 -0.98; O 2.62 1.24 -0.41; O -0.27 -2.94 -0.87; In 1.58 -2.13 -1.79; O 0.37 -2.67 1.73; O -0.33 1.73 2.70; O -1.93 -1.01 2.42; O -2.56 2.00 0.78; O 2.86 -1.90 0.08; O 2.76 -0.04 2.12", "formation_energy_eV": {"r²SCAN": 1.27, "HSE06": 1.64, "DD-PBE0": 1.97, "HISS": 2.23, "HSE06, relaxed": 1.67}, "of_which_the_images'_correction_in_r²SCAN_eV": 0.08, "the_hole_as_it_relaxed_in_HSE06_directly,_with_that_method's_lengths_and_spins": {"atoms_with_at_least_0.1_of_the_hole's_spin": [{"atom": "O", "its_metals_(and_how_many_O_each_has)": "In at 2.12 Å (5 O), In at 2.13 Å (6 O), In at 2.50 Å (7 O)", "spin": 0.84}], "from_the_chosen_site_Å": 0.13, "from_the_other_charges'_forms_Å": {"+2": 1.1}, "film's_change": {"furthest_move": "In by 0.20 Å"}, "formation_energy_eV": {"HSE06, relaxed": 1.64}}}], "between_the_charges'_forms_in_r²SCAN_Å": {"+2 and +1": 0.9}, "levels_from_the_conduction_edge_eV": {"(+2/0)": {"r²SCAN": -1.06, "HSE06": -1.18, "DD-PBE0": -1.51, "HISS": -1.65, "HSE06, relaxed": -1.21}, "(+2/+1)": {"r²SCAN": -0.84, "HSE06": -0.72, "DD-PBE0": -1.04, "HISS": -1.08, "HSE06, relaxed": -0.77}, "(+1/0)": {"r²SCAN": -1.27, "HSE06": -1.64, "DD-PBE0": -1.97, "HISS": -2.23, "HSE06, relaxed": -1.64}}, "those_levels_over_the_valence_edge_eV": {"(+2/0)": {"r²SCAN": 0.22, "HSE06": 1.08, "DD-PBE0": 1.5, "HISS": 1.55, "HSE06, relaxed": 1.1}, "(+2/+1)": {"r²SCAN": 0.44, "HSE06": 1.54, "DD-PBE0": 1.96, "HISS": 2.12, "HSE06, relaxed": 1.54}, "(+1/0)": {"r²SCAN": 0.01, "HSE06": 0.63, "DD-PBE0": 1.03, "HISS": 0.97, "HSE06, relaxed": 0.66}}, "correlation_energy_U,_the_second_electron's_level_less_the_first's_eV": {"r²SCAN": -0.43, "HSE06": -0.92, "DD-PBE0": -0.93, "HISS": -1.15, "HSE06, relaxed": -0.88}, "notes": ["At charge +1, r²SCAN's search also reached a form that is 0.16 eV lower, but isn't counted, as it traps its charge on other atoms."], "note_on_the_runs": "A run of rough relaxations has up to four, with the time of all and the steps of the longest.", "run_times": ["rough r²SCAN relaxations of a search, in our DFT code, 36 runs (180 atoms): 143 to 2,274 s each on 4 vCPUs (AMD EPYC, Intel Xeon).", "relaxations with a learned potential, and not DFT (180 atoms): 7 s on one shared H100.", "r²SCAN relaxation and single point, in our DFT code, 5 runs (180 atoms): 243 to 724 s each on 8 vCPUs (AMD EPYC, Intel Xeon).", "single points in HSE06, DD-PBE0, HISS, with the search for lower states, in our DFT code, 2 runs (180 atoms): 51 to 144 s each on one H100.", "HSE06 relaxation and single point, in our DFT code, 3 runs (180 atoms): 41 to 66 s each on one H100.", "r²SCAN force constants by finite differences, in our DFT code, 2 runs (180 atoms): 705 to 813 s each on 8 vCPUs (Intel Xeon).", "rough r²SCAN relaxations of a search, in our DFT code (180 atoms): 38 s on 8 vCPUs (AMD EPYC).", "single points in HSE06, DD-PBE0, HISS, with the search for lower states, in our DFT code (180 atoms): 824 s on 16 vCPUs (AMD EPYC).", "HSE06 relaxation and single point, in our DFT code (180 atoms): 433 s on 16 vCPUs (AMD EPYC).", "single points in r²SCAN, HSE06, DD-PBE0, HISS, with the search for lower states, in our DFT code (180 atoms): 4,662 s on 32 vCPUs (Intel Xeon).", "single points in HSE06, with the search for lower states, in our DFT code (180 atoms): 46 s on one H100."]}